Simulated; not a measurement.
{"formula": "BaSbO2Cl", "space_group": "Cmcm", "property": "point defect", "of": {"defect": "Te on Sb's site"}, "method": {"name": "HSE06 supercell at one k-point, with the atoms held where r²SCAN left them after a search in PBEsol, and corrected for its size", "program": "VASP 6.6.1, with our DFT code for the band gap and the permittivities, and pydefect 0.10.1 for the correction"}, "notes": ["Charges from +1 to −3 were calculated, in a supercell of 60 atoms whose images lie 11.1 Å apart. There, at one mean-value k-point, away from Γ, VASP relaxed 14 defect structures with PBEsol, and then, with r²SCAN, the best at each charge that the defect held. A relaxation stops, often at its first step in the second functional, once it is predicted to gain under 4 meV more in the first or 8 meV in the second, and that gain is counted. One that runs out of steps may have up to 50 meV left. The size correction (after Kumagai and Oba) uses a static permittivity of 9.1 to 12.3 by axis.", "Only the nearest neighbours are listed, so longer bonds may be left out.", "The remaining notes are on the crystal's structure and ground state.", "The gap in r²SCAN is typically 20 to 30% too narrow, by our tests."], "caution": "Some of these results are doubtful; see the notes after them.", "values": {"host_band_gap_eV": 3.98, "stable_charges": [1, 0, -1, -3], "transition_levels": [{"charges": "+1/0", "above_valence_band_eV": 2.74, "below_conduction_band_eV": 1.24}, {"charges": "0/-1", "above_valence_band_eV": 2.75, "below_conduction_band_eV": 1.23}, {"charges": "-1/-3", "above_valence_band_eV": 3.28, "below_conduction_band_eV": 0.71}]}, "structure": {"cell": {"a": 5.88, "b": 12.924, "c": 5.544}, "sites": [["Ba", "4c", 0, 0.1278, 0.25], ["Sb", "4c", 0, 0.4311, 0.25], ["O", "8e", 0.2837, 0, 0], ["Cl", "4c", 0, 0.7518, 0.25]], "relaxed_in": "r²SCAN", "starting_structure": "a measured one from the Crystallography Open Database"}, "ground_state": {"method": "r²SCAN", "program": "our DFT code", "energy_above_hull_meV_per_atom": 0, "magnetic_order": "none"}, "notes_on_the_results": {"notes": ["VASP then ran HSE06 on five of the defect's structures and on the perfect cell, with the atoms held. Those are the states that were stable in r²SCAN or might become so, and the hybrid hasn't tested any other charge. The valence-band top is the perfect cell's highest level, moved by r²SCAN's step from its k-point to the true top, and the gap of 4.0 eV is HSE06's by our DFT code. These values leave out spin–orbit coupling, which narrows the ground state's gap by 0.02 eV.", "As the Fermi level rises through the gap, the defect's charge goes from +1 to 0, then −1, then −3. (+1/0) lies 2.74 eV above the valence-band top and 1.24 eV below the conduction-band bottom. (0/−1) lies 2.75 eV above the valence-band top and 1.23 eV below the conduction-band bottom. (−1/−3) lies 3.28 eV above the valence-band top and 0.71 eV below the conduction-band bottom. It takes more than one electron at once (negative U), and there the charge −2 lies 0.20 eV higher.", "Counting from the valence-band top, the study from r²SCAN's energies, in the same gap, has (+1/0) at 2.70 eV; (0/−1) at 2.73 eV; (−1/−3) at 3.24 eV.", "At a charge of +1, it has 4 O at 1.99 Å, where Sb had 4 O at 2.08 Å. At a charge of 0, with one unpaired electron and 43% of the atoms' spin on one Te, it has 4 O at 2.10 Å, where Sb had 4 O at 2.08 Å, and lies 0.3 Å off the site. At a charge of −1, it has 2 O at 1.98 Å, where Sb had 4 O at 2.08 Å (of which 2 O are now 2.89 Å away), and lies 0.5 Å off the site. At a charge of −3, it has 1 O at 2.07 Å, where Sb had 4 O at 2.08 Å (of which 3 O are now 3.06 to 3.32 Å away), and lies 0.7 Å off the site, and 2 O atoms have moved 0.8 Å away from the defect's site.", "The charge 0 is stable by only 0.01 eV, which is within this method's error, so it may not be stable at all. HSE06 often makes so wide a gap too narrow, by a few tenths of an eV or, in the widest, by over 2 eV, so levels may lie further from one edge or both than is given, and one just inside the true gap may be missed."], "on_the_method": {"known_error": "Twenty donors' levels were 0.13 eV from measured ones on average, but the eight deeper than 0.1 eV were 0.3 off and the worst 1.2."}}, "run_times": {"this_property": ["Our DFT code, r²SCAN single point (10 atoms, 48 k-points): 7 s on 4 vCPUs (AMD EPYC).", "Our DFT code, HSE06 single point with band energies (10 atoms, 36 k-points, bands at 3 k-points): 43 s on 16 vCPUs (AMD EPYC).", "Our DFT code, r²SCAN single point with band energies (10 atoms, 90 k-points, bands at 4 k-points): 10 s on 4 vCPUs (AMD EPYC).", "Our DFT code, r²SCAN DFPT Γ-point phonons, permittivity and Born charges with their ground state (10 atoms, 48 k-points, further k-points of its own for the field's response): 26 s on 16 vCPUs (AMD EPYC).", "pydefect, finite-size charge corrections, 19 runs: 2 to 4 s each on 4 vCPUs, summing to 50 s.", "Its runs, timed or not, include those on the perfect crystal, and the semilocal search for the defect's structures."]}}